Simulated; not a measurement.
{"formula": "CdHCl", "space_group": "P2_1/c", "property": "band gap", "method": {"name": "HSE06, without phonons or spin–orbit coupling, but for the values that name the coupling", "program": "dft", "known_error": "In our tests on 31 oxides and halides of Zn, Cd, Ga, In, Ge, Sn or Sb, HSE06's gap was nearly always narrower than the measured one, by 0.55 eV on average."}, "notes": ["HSE06's band edges were sought on its k-mesh, at points where the ground state's bands lie at or near their edges, and where its own levels pointed to a narrower gap. So a place that symmetry doesn't fix is usually taken from those bands, and is only rough.", "Coordinates of k are in the reciprocal axes of the conventional cell."], "values": {"band_gap_eV": 2.48, "gap_type": "indirect", "valence_top_at": "near k = (0.29, 0, −0.29)", "conduction_bottom_at": "Γ", "least_direct_gap_eV": 2.66, "least_direct_gap_at": "Γ", "band_gap_with_spin_orbit_eV": 2.48}, "structure": {"cell": {"a": 4.103, "b": 10.786, "c": 7.003, "beta": 125.87}, "sites": [["Cd", "4e", 0.015, 0.1226, 0.0168], ["H", "4e", 0.0773, 0.5136, 0.9943], ["Cl", "4e", 0.4802, 0.2225, 0.48]], "relaxed_in": "r²SCAN", "starting_structure": "a calculated one from the Alexandria database"}, "ground_state": {"method": "r²SCAN", "program": "dft", "energy_above_hull_meV_per_atom": 38, "band_gap_eV": 2.07, "magnetic_order": "none"}, "notes_on_the_results": {"notes": ["Spin–orbit coupling doesn't change the gap in r²SCAN on this structure, and so is taken not to change HSE06's."]}, "run_times": {"this_property": ["HSE06 single point with band energies (12 atoms, 48 k-points, bands at 3 k-points): 18 s on 16 vCPUs (Intel Xeon).", "r²SCAN+SOC single point with band energies (12 atoms, 40 k-points, with a search for the band edges over many further k-points): 22 s on 16 vCPUs (Intel Xeon).", "Together these used 11 vCPU-minutes.", "Of these, the runs added for a study of the band edges with spin–orbit coupling (methods run: r²SCAN+SOC) used 5.9 vCPU-minutes.", "A calculation may also rest on runs that weren't added for it."]}}